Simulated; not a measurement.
{"formula": "YBiCl6", "space_group": "C2", "property": "spin–orbit splittings at the band edges", "method": {"name": "r²SCAN with spin–orbit coupling", "program": "dft", "known_error": "In our tests on 11 semiconductors with no atom heavier than tellurium, r²SCAN's split-off energies were typically 5% under the measured ones (in Carrier and Wei, arXiv:cond-mat/0403409), while its gaps are usually too narrow, and its spin splittings have had only one test against measurement (Sakano et al., arXiv:1205.3005)."}, "notes": ["The bands, and so the gap, were made self-consistent with spin–orbit coupling, with no atom moved.", "Coordinates of k are in the reciprocal axes of the conventional cell.", "The remaining notes are on the crystal's structure and ground state.", "Without spin–orbit coupling, the gap in r²SCAN+rVV10 of a compound of Pb, Bi or Po can be far wider than the real one, as it is in PbTe and Bi₂Te₃.", "With spin–orbit coupling a gap in r²SCAN+rVV10 is usually too narrow, so it needn't be nearer the real one than the gap without."], "structure": {"cell": {"a": 6.915, "b": 11.945, "c": 6.324, "beta": 111.17}, "sites": [["Y", "2a", 0, 0, 0], ["Bi", "2a", 0, 0.3324, 0], ["Cl", "4c", 0.2269, 0.1621, 0.2563], ["Cl", "4c", 0.2368, 0.9932, 0.7523], ["Cl", "4c", 0.2479, 0.3441, 0.7502]], "relaxed_in": "r²SCAN+rVV10", "starting_structure": "a calculated one from the Open Quantum Materials Database"}, "values": {"r²SCAN_gap_without_the_coupling_eV": 4.5, "r²SCAN_gap_with_the_coupling_eV": 3.32, "valence_top_at": "near k = (0.23, 0.06, 0.26)", "conduction_bottom_at": "near k = (0.27, 0.97, −0.14)", "valence_spin_splitting_meV": 15, "conduction_spin_splitting_meV": 120}, "ground_state": {"method": "r²SCAN+rVV10", "program": "dft", "energy_above_hull_meV_per_atom": 26, "magnetic_order": "none"}, "notes_on_the_results": {"notes": ["Without the coupling, neither edge is a threefold level that lies clear of the other bands, so no split-off energy is given.", "Spins at the valence edge: the band's two branches lie 15 meV apart. The edge is a valley away from the k-points at which time reversal makes them meet, so it has no linear coefficient. Of such points the band comes nearest to the edge at the zone-boundary point k = (0, 0, 0.5), 55 meV lower, near which its branches part by 2αk, with α of 0.05 eV Å roughly across [1 0 1] and next to nothing along it.", "Spins at the conduction edge: the band's two branches lie 121 meV apart, with their spins roughly along [0 0 1]. The edge is a valley away from the k-points at which time reversal makes them meet, so it has no linear coefficient. Of such points the band comes nearest to the edge at the zone-boundary point k = (0, 1, 0), 45 meV higher, near which its branches part by 2αk, with α of 0.35 eV Å roughly along [1 0 0] and 0.09 across it.", "The remaining notes are on the crystal's structure and ground state.", "Another structure of this formula, one from our own calculations in space group Amm2, lies 23 meV per atom below the crystal."]}, "run_times": {"this_property": ["r²SCAN single point, 2 runs (8 atoms): 10 s (36 k-points) and 27 s (180 k-points) on 4 vCPUs (Intel Xeon).", "r²SCAN single point with band energies, 3 runs (8 atoms, 36 k-points): from 7 s (bands at 28 k-points) to 37 s (bands at 99 k-points) on 4 vCPUs, summing to 66 s.", "r²SCAN+SOC single point with band energies (8 atoms, 36 k-points, with a search for the band edges over many further k-points): 34 s on 16 vCPUs (Intel Xeon).", "Together these used 16 vCPU-minutes."]}}